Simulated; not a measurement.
{"formula": "Nb4WMo3", "space_group": "P4/mmm", "property": "plasma frequency and Fermi velocity", "method": {"name": "r²SCAN", "program": "The DFT code and BoltzTraP2 26.3.1", "known_error": "In our tests on 28 metals, its plasma frequencies missed the measured ones by 13% in the median and were mostly too high, most of all in the magnets Fe and FeSn, at 1.7 and 2.6 times the measured."}, "notes": ["BoltzTraP2 interpolated the bands from 2400 irreducible k-points. The sums over the Fermi surface are at 300 K, without spin–orbit coupling. The plasma frequency is Drude's, unscreened. All electrons are taken to have one mean free path λ, which isn't calculated. Correlations that make electrons heavier are left out."], "values": {"plasma_frequency_eV": 7.77, "rms_fermi_velocity_1e5_m_per_s": 8.32, "resistivity_times_mean_free_path_1e-16_ohm_m2": 7.17, "lowest_plasma_frequency_eV": 7.29, "highest_plasma_frequency_eV": 8.0, "resistivity_times_mean_free_path_along_best_axis_1e-16_ohm_m2": 6.75, "resistivity_times_mean_free_path_along_worst_axis_1e-16_ohm_m2": 8.17}, "structure": {"cell": {"a": 3.22, "c": 12.898}, "sites": [["Nb", "2g", 0, 0, 0.1258], ["Nb", "2g", 0, 0, 0.3753], ["W", "1c", 0.5, 0.5, 0], ["Mo", "1d", 0.5, 0.5, 0.5], ["Mo", "2h", 0.5, 0.5, 0.2502]], "relaxed_in": "r²SCAN", "starting_structure": "a calculated one from the Alexandria database"}, "ground_state": {"method": "r²SCAN", "program": "dft", "energy_above_hull_meV_per_atom": 9, "magnetic_order": "none"}, "notes_on_the_results": {"notes": ["The plasma frequency is 8.00 eV in the ab plane and 7.29 along c, with a root mean square of 7.77. On their own k-mesh, these sums have 0.56 states per eV and atom at the Fermi level.", "The resistivity times λ is 6.75 × 10⁻¹⁶ Ω m² in the ab plane and 8.17 along c, with a harmonic mean of 7.17."]}, "run_times": {"this_property": ["r²SCAN single point with band energies, 2 runs (8 atoms, 324 k-points): 13 s (bands at 72 k-points) and 15 s (bands at 162 k-points) on 4 vCPUs (AMD EPYC).", "r²SCAN single point with band energies, 8 runs (8 atoms, 324 k-points): from 8 s (bands at 320 k-points) to 18 s (bands at 1,200 k-points) on 16 vCPUs (AMD EPYC), summing to 94 s.", "BoltzTraP2, band interpolation and Boltzmann transport, 5 runs (8 atoms): from 13 s (12 bands, 360 irreducible k-points) to 48 s (12 bands, 2,400 irreducible k-points) on 4 vCPUs (AMD EPYC), summing to 1.8 min.", "Together these used 34 vCPU-minutes."]}}